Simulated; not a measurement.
{"formula": "Ba3Te2S", "space_group": "Immm", "property": "relaxed structure and formation energy", "method": {"name": "r²SCAN+rVV10", "program": "dft"}, "notes": ["A learned potential took the relaxation's first steps, and DFT finished it. No distortion of lower symmetry was looked for, except any that an order of spins or orbitals brings, so the crystal may be unstable against one.", "The values with spin–orbit coupling rest on a further run, with no atom moved. All the others leave it out.", "The hull is built from a list of measured and predicted phases of these elements, in the same method. Most of those were relaxed by a learned potential and then loosely by DFT, which in a few left the potential's cell as it was.", "A label such as Ba1 counts that element's sites, in the structure's order.", "The formation energy is relative to bcc Ba, trigonal Te and orthorhombic S₈.", "The gap in r²SCAN+rVV10 is typically 20 to 30% too narrow, by our tests.", "With spin–orbit coupling a gap in r²SCAN+rVV10 is usually too narrow, so it needn't be nearer the real one than the gap without."], "structure": {"cell": {"a": 4.781, "b": 6.851, "c": 14.483}, "sites": [["Ba", "2a", 0, 0, 0], ["Ba", "4i", 0, 0, 0.3485], ["Te", "4j", 0.5, 0, 0.1707], ["S", "2d", 0.5, 0, 0.5]], "relaxed_in": "r²SCAN+rVV10", "before_relaxation": {"source": "a calculated one from the Alexandria database", "space_group": "Immm", "cell": {"a": 4.824, "b": 6.927, "c": 14.65}, "sites": [["Ba", "2a", 0, 0, 0], ["Ba", "4i", 0, 0, 0.3484], ["Te", "4j", 0.5, 0, 0.1704], ["S", "2d", 0.5, 0, 0.5]]}}, "values": {"formation_energy_eV_per_atom": -2.185, "energy_above_hull_meV_per_atom": 40, "cohesive_energy_eV_per_atom": 4.65, "band_gap_eV": 1.87, "gap_is_direct": false, "least_direct_gap_eV": 2.15, "density_g_per_cm3": 4.89, "volume_Å3_per_atom": 39.54, "magnetic_order": "none", "formation_energy_with_spin_orbit_eV_per_atom": -2.181, "band_gap_with_spin_orbit_eV": 1.67, "least_direct_gap_with_spin_orbit_eV": 2.05, "dimensions_of_bonding": 3, "is_polar": false, "nearest_neighbours_Å": {"Ba–S": 3.24, "Ba–Te": 3.44}, "neighbours": {"Ba1": "2 S at 3.43 Å and 4 Te at 3.44 Å [BaS₂Te₄ octahedron]", "Ba2": "2 S at 3.24 Å and 4 Te (2 at 3.44 and 2 at 3.51 Å) [BaS₂Te₄ octahedron, angles 86 to 95°]", "Te": "6 Ba (4 at 3.44 and 2 at 3.51 Å)", "S": "6 Ba (4 at 3.24 and 2 at 3.43 Å)"}, "lowest_mixture_of_other_formulas": [{"formula": "BaTe", "space_group": "Fm-3m", "share_of_atoms": 0.667, "formation_energy_eV_per_atom": -2.114, "structure_is_from": "the Materials Project"}, {"formula": "BaS", "space_group": "Fm-3m", "share_of_atoms": 0.333, "formation_energy_eV_per_atom": -2.448, "structure_is_from": "the Materials Project"}], "energy_above_that_mixture_meV_per_atom": 40}, "notes_on_the_results": {"notes": ["Through its 4 Te and 2 S, each Ba shares edges with 12 Ba, and corners with 6 Ba (Ba–S/Te–Ba 171 to 180°).", "Another structure of this formula, one from OQMD in space group P-3m1, lies 12 meV per atom below the crystal. That structure has a formation energy of −2.197 eV per atom and 39.3 Å³ per atom, and is listed with 6 atoms in its primitive cell. On its own mesh of k-points, that structure's gap is 1.9 eV in r²SCAN+rVV10.", "No moments survive from a start with parallel spins.", "The band gap is indirect, from Γ to the zone-boundary point k = (0.5, 0, 0.5). The least direct gap lies at the zone-boundary point k = (0, 0, 1). Here k is in the reciprocal axes of the conventional cell."], "on_the_method": {"known_error": "On compounds with a large volume per atom in our tests, it missed measured formation enthalpies by 0.06 eV per atom and volumes by 1.7% on average. Its competing phases and elements may have used any of our builds. Put on one zero, their energies agreed within 0.13 meV per atom in nine of ten, but about one magnetic run in fifty ended in another state."}}, "run_times": {"relaxation_and_ground_state": ["The learned potential PET-MAD, first guess at the structure, which DFT may not use (6 atoms): 13 s on 4 vCPUs (AMD EPYC).", "r²SCAN+rVV10 single point, 2 runs (6 atoms): 7 s (24 k-points) and 12 s (48 k-points, spin-polarised) on 4 vCPUs (AMD EPYC).", "r²SCAN+rVV10 relaxation (6 atoms, 48 k-points, 5 steps): 15 s on 4 vCPUs (AMD EPYC).", "r²SCAN+rVV10 relaxation (6 atoms, 160 k-points, 3 steps): 7 s on 16 vCPUs (AMD EPYC).", "r²SCAN+rVV10 single point with band energies, 2 runs (6 atoms, 48 k-points): 10 s (bands at 21 k-points) and 15 s (bands at 62 k-points) on 4 vCPUs (AMD EPYC).", "r²SCAN+rVV10+SOC single point with band energies (6 atoms, 24 k-points, bands at 10 k-points): 13 s on 4 vCPUs (AMD EPYC).", "r²SCAN+rVV10+SOC single point with band energies (6 atoms, 24 k-points, with a search for the band edges over many further k-points): 12 s on 16 vCPUs (AMD EPYC).", "Together these used 11 vCPU-minutes."]}}